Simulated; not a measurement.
{"formula": "Mg2Ge", "space_group": "Fm-3m", "property": "the electronic and static permittivities, Born charges and optical vibrations at Γ", "method": {"name": "the dielectric response, starting from the crystal as relaxed in B3LYP", "program": "our DFT code", "as_run": ["Our DFT code calculated the response to a field and the vibrations at Γ by perturbation theory in B3LYP, for the relaxed crystal."], "in_general": "Perturbation theory gives the electronic permittivity and, except in most magnets, the Born charges. Where it can't take the ground state's functional, another stands in. Harmonic vibrations give the ions' part. Against measurements, r²SCAN's electronic permittivity was typically 5% off (HSE06's 2%), at worst 31% high or 66% low, and the top frequency 3%. Across 120 crystals, r²SCAN's static permittivity was typically 4% off below 20, and 21% above. Our DFT code gives the electrons' response and force constants. A repeat uses VASP. Our own scripts take slopes where runs give only forces or Berry phases, impose symmetry and sum rules, find the modes, and apply Gonze and Lee's formulas."}, "notes": ["Our DFT code calculated the response to a field and the vibrations at Γ by perturbation theory in B3LYP, for the relaxed crystal."], "caution": "Some of these results are doubtful; see the notes after them.", "structure": {"cell": {"a": 6.408}, "sites": [["Mg", "8c", 0.25, 0.25, 0.25], ["Ge", "4a", 0, 0, 0]], "relaxed_in": "B3LYP", "starting_structure": "a measured one from the Crystallography Open Database"}, "values": {"electronic_permittivity": null, "static_permittivity": null, "refractive_index": null, "birefringence": null, "lowest_optical_vibration_at_Γ_in_cm⁻¹": null, "highest_vibration_at_Γ_without_the_longitudinal_shift_in_cm⁻¹": null, "highest_vibration_at_Γ_with_the_longitudinal_shift_in_cm⁻¹": null}, "notes_on_the_results": {"notes": ["This tool's values are printed only as calculated, and are too unsure to count as results. The response to a field didn't converge with the k-points of our usual mesh, nor with those of a finer one.", "Electronic permittivity ε∞, with the ions held: 12.78. Well below the gap and above the vibrations, the mean gives a refractive index of 3.575.", "Born charges in e, as means over directions: Mg +1.90, Ge −3.81.", "Static permittivity, with the ions free and the cell held: 21.7. The ions' part comes from the vibration at 204 cm⁻¹, whose kinetic energy is 60% Mg and 40% Ge.", "Optical vibrations at Γ, without the longitudinal shift, in cm⁻¹: 204* (×3), 249 (×3). Those marked * are infrared-active. The lowest one's kinetic energy is 60% Mg and 40% Ge, and the highest one's 100% Mg. With the field that a long polar wave brings, the highest frequency in any direction is 266 cm⁻¹, and that vibration's kinetic energy is 60% Mg and 40% Ge."], "on_the_method": {"caveats": ["This tool's values are printed only as calculated, and are too unsure to count as results."]}}, "run_times": {"this_calculation": ["Our DFT code, B3LYP DFPT Γ-point phonons with their ground state (3 atoms, 6×6×6 k-mesh): 31 s on 16 vCPUs (Intel Xeon).", "Our DFT code, B3LYP single point (3 atoms, 4×4×4 k-mesh): 3 s on 16 vCPUs (Intel Xeon).", "Our DFT code, B3LYP DFPT permittivity and Born charges with their ground state, 2 runs (3 atoms): 21 s (4×4×4 k-mesh) and 35 s (7×7×7 k-mesh) on 16 vCPUs (Intel Xeon).", "Our DFT code, r²SCAN DFPT permittivity and Born charges with their ground state, 2 runs (3 atoms): 22 s (7×7×7 k-mesh) and 40 s (6×6×6 k-mesh, 8×8×8 non-uniform k-mesh for the field's response in a reduced basis) on 4 vCPUs (Intel Xeon).", "Together these used 28 vCPU-minutes."]}}